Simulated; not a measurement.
{"material": "amorphous La₀.₆Zr₀.₄O₁.₇ on SiGe₃", "family": "amorphous insulators on silicon, germanium and other cubic channels", "design": {"channel": "SiGe3", "host": "La", "guest": "Zr", "share": 0.4, "nitrogen": 0}, "what": "one periodic stack of amorphous La₀.₆Zr₀.₄O₁.₇ and SiGe₃(001), with two interfaces", "formula": "La24Zr16Ge64O84Si24", "method": "A stack is periodic, with two abrupt interfaces on SiGe₃(001), and has no native oxide, interlayer, hydrogen or fixed charge. The insulator has just enough extra anions to take the electrons of the faces' cut bonds. The channel is an unstrained, ordered cell of eight atoms, and not a random alloy. The insulator was melted and quenched between the faces by the learned potential PET-MAD, with every mass set to 25 u, under restraints that keep the channel whole, its back bonds free of anions, the anions apart and the film unpolarised. Then r²SCAN relaxed it for up to about eight steps at one k-point, with the channel's inner planes held, and lined up the two sides by the potentials at their atoms. The insulator's edges are medians over 6 cells of the glass alone, which PET-MAD quenched and r²SCAN relaxed. They are from PBE0 with 1/ε∞ of exact exchange, in one snapshot of PET-MAD's zero-point and 300 K vibrations. The channel's edges are HSE06's at r²SCAN's lattice, with the valence edge raised as spin–orbit coupling raises r²SCAN's. The code is our DFT code, but for the channel's lattice and spin–orbit shift and the glass's ε∞, which are VASP's.", "check_against_measurements": {"summary": "This method failed its check, against internal photoemission from one group on 12 channels and photoemission from seven groups on silicon. Between channels, a change in the insulator's conduction edge over the channel's valence edge was 0.68 eV off (root mean square), where 0.5 was allowed and predicting no change gives 0.70. A change of insulator was 0.69 eV off for electrons, against 0.64, and 0.87 for holes, against 0.92. Without silica, both were about twice as far off as predicting no change. Against internal photoemission, the conduction edges of insulators other than silica lay 0.5 eV too low on silicon, on average, and 0.5 eV too high on germanium. Barriers for holes were 0.7 eV too high on average, and Al₂O₃'s and HfO₂'s on silicon 0.9 to 2.3 eV too high. Nine of the alloy channels weren't compared, SiGe among them. The channel's gap, which the barrier for electrons subtracts, is unchecked, as are the density, the permittivity and the bonds.", "properties": {}}, "caveats": ["The potential feels no long-range field, and it sets where the ions near the interface end up, and so the interface's dipole. Melting eight pairs again in r²SCAN moved their mean barriers by up to 0.7 eV, and the standard errors leave that out.", "A stack has a gap if r²SCAN gives it over 0.3 eV at its one k-point. The others are averaged in, and the mean is unsound if they are the majority.", "By our own rule, a cell is partly crystallised if its cations' strongest Bragg peak is over half a perfect crystal's. Glassy ones have 0.15 to 0.4 of it, and some lie between.", "The hybrid's gaps of these glasses can miss those of real films by about 2 eV either way. Silica's is 9.9 eV against a measured 8.9 (Afanas'ev and Stesmans, 2000)."], "this_stack": {"electron_barrier_ev": 2.972, "hole_barrier_ev": 1.758, "r2scan_gap_at_one_k_point_ev": 1.245}, "mean_of_all_stacks": {"electron_barrier_ev": 2.551, "hole_barrier_ev": 2.181, "percent_with_a_gap": 100.0}, "partly_crystallised": false, "strongest_bragg_peak_of_the_cations": 0.342, "mean_atom_of_the_channel_faces": {"bonds_to_insulator_anions": 2.0, "bonds_to_insulator_cations": 0.0, "bonds_along_the_face": 0.0, "share_with_under_four_bonds": 0.0}, "largest_force_left_ev_angstrom": 0.048, "quench_ps": 14.7, "structure_from_learned_potential": {"lattice_angstrom": [[11.229, 0.0, 0.0], [0.0, 11.229, 0.0], [0.0, 0.0, 30.872]], "sites_fractional": [["Ge", 0.0272, 0.0241, 0.4603], ["Ge", 0.2444, 0.2263, 0.4515], ["Ge", 0.9962, 0.4724, 0.4538], ["Ge", 0.2711, 0.7867, 0.4539], ["Ge", 0.4932, 0.9916, 0.4526], ["Ge", 0.7674, 0.2804, 0.4577], ["Ge", 0.5112, 0.4954, 0.448], ["Ge", 0.7364, 0.7173, 0.4507], ["Ge", 0.3748, 0.1157, 0.4044], ["Ge", 0.3628, 0.6217, 0.4107], ["Ge", 0.8748, 0.1255, 0.4149], ["Ge", 0.8834, 0.6123, 0.4074], ["Si", 0.1315, 0.3665, 0.4082], ["Si", 0.1277, 0.8881, 0.4092], ["Si", 0.6355, 0.3728, 0.4045], ["Si", 0.636, 0.8774, 0.4106], ["Si", 0.2476, 0.9976, 0.3615], ["Si", 0.2452, 0.4971, 0.3644], ["Si", 0.7537, 0.0021, 0.3663], ["Si", 0.7521, 0.5, 0.3619], ["Ge", 0.999, 0.2475, 0.3652], ["Ge", 0.0041, 0.754, 0.3658], ["Ge", 0.5022, 0.2496, 0.3634], ["Ge", 0.5011, 0.7509, 0.3666], ["Ge", 0.1264, 0.1236, 0.3183], ["Ge", 0.3736, 0.3764, 0.3183], ["Ge", 0.1264, 0.6236, 0.3183], ["Ge", 0.3736, 0.8764, 0.3183], ["Ge", 0.6264, 0.1236, 0.3183], ["Ge", 0.8736, 0.3764, 0.3183], ["Ge", 0.6264, 0.6236, 0.3183], ["Ge", 0.8736, 0.8764, 0.3183], ["Ge", 0.0014, 0.9986, 0.2718], ["Ge", 0.2486, 0.2514, 0.2718], ["Ge", 0.0014, 0.4986, 0.2718], ["Ge", 0.2486, 0.7514, 0.2718], ["Ge", 0.5014, 0.9986, 0.2718], ["Ge", 0.7486, 0.2514, 0.2718], ["Ge", 0.5014, 0.4986, 0.2718], ["Ge", 0.7486, 0.7514, 0.2718], ["Ge", 0.3736, 0.1236, 0.2263], ["Ge", 0.3736, 0.6236, 0.2263], ["Ge", 0.8736, 0.1236, 0.2263], ["Ge", 0.8736, 0.6236, 0.2263], ["Si", 0.1264, 0.3764, 0.2263], ["Si", 0.1264, 0.8764, 0.2263], ["Si", 0.6264, 0.3764, 0.2263], ["Si", 0.6264, 0.8764, 0.2263], ["Si", 0.2486, 0.9986, 0.1819], ["Si", 0.2486, 0.4986, 0.1819], ["Si", 0.7486, 0.9986, 0.1819], ["Si", 0.7486, 0.4986, 0.1819], ["Ge", 0.0014, 0.2514, 0.1819], ["Ge", 0.0014, 0.7514, 0.1819], ["Ge", 0.5014, 0.2514, 0.1819], ["Ge", 0.5014, 0.7514, 0.1819], ["Ge", 0.1264, 0.1236, 0.1364], ["Ge", 0.3736, 0.3764, 0.1364], ["Ge", 0.1264, 0.6236, 0.1364], ["Ge", 0.3736, 0.8764, 0.1364], ["Ge", 0.6264, 0.1236, 0.1364], ["Ge", 0.8736, 0.3764, 0.1364], ["Ge", 0.6264, 0.6236, 0.1364], ["Ge", 0.8736, 0.8764, 0.1364], ["Ge", 0.0018, 0.9972, 0.0887], ["Ge", 0.2491, 0.2527, 0.0881], ["Ge", 0.0041, 0.498, 0.0907], ["Ge", 0.2518, 0.7474, 0.09], ["Ge", 0.4936, 0.0063, 0.0912], ["Ge", 0.7466, 0.2535, 0.0907], ["Ge", 0.5011, 0.4996, 0.087], ["Ge", 0.7485, 0.7526, 0.0887], ["Ge", 0.3658, 0.1206, 0.0415], ["Ge", 0.3713, 0.6227, 0.0408], ["Ge", 0.8738, 0.1295, 0.0463], ["Ge", 0.8767, 0.6157, 0.0438], ["Si", 0.1331, 0.3863, 0.0438], ["Si", 0.1311, 0.8716, 0.0451], ["Si", 0.6255, 0.3715, 0.0427], ["Si", 0.619, 0.8875, 0.0476], ["Si", 0.2594, 0.976, 0.9982], ["Si", 0.2338, 0.5172, 0.9945], ["Si", 0.7268, 0.0278, 0.0052], ["Si", 0.769, 0.4669, 0.9998], ["Ge", 0.9884, 0.2758, 0.0034], ["Ge", 0.0326, 0.7259, 0.9987], ["Ge", 0.5138, 0.2284, 0.9972], ["Ge", 0.475, 0.783, 0.0012], ["La", 0.9341, 0.315, 0.8888], ["O", 0.9743, 0.3704, 0.5807], ["O", 0.3148, 0.266, 0.8328], ["O", 0.7112, 0.339, 0.9047], ["O", 0.6966, 0.0849, 0.7029], ["Zr", 0.1809, 0.3922, 0.8107], ["O", 0.2571, 0.4341, 0.5964], ["Zr", 0.5962, 0.6229, 0.5342], ["O", 0.0234, 0.9354, 0.6121], ["O", 0.5095, 0.0632, 0.5036], ["Zr", 0.1062, 0.8806, 0.5579], ["La", 0.3569, 0.9113, 0.7416], ["O", 0.2432, 0.0026, 0.5705], ["O", 0.8054, 0.0714, 0.8013], ["O", 0.4035, 0.8682, 0.4709], ["O", 0.5542, 0.5385, 0.7603], ["La", 0.8823, 0.6186, 0.6706], ["O", 0.1353, 0.133, 0.476], ["O", 0.3863, 0.8921, 0.8272], ["O", 0.6918, 0.5147, 0.5663], ["O", 0.5315, 0.0298, 0.7775], ["O", 0.1363, 0.6167, 0.9769], ["O", 0.0611, 0.5788, 0.6164], ["O", 0.3292, 0.7214, 0.8993], ["O", 0.1323, 0.2735, 0.7562], ["O", 0.7587, 0.7947, 0.6979], ["O", 0.3402, 0.274, 0.4925], ["La", 0.8094, 0.8684, 0.5604], ["Zr", 0.2342, 0.5707, 0.8934], ["La", 0.2476, 0.2241, 0.9102], ["O", 0.7524, 0.027, 0.6093], ["O", 0.5718, 0.2794, 0.7601], ["O", 0.4775, 0.2417, 0.9416], ["La", 0.3289, 0.2536, 0.7238], ["O", 0.8518, 0.3062, 0.7436], ["O", 0.6925, 0.241, 0.5059], ["La", 0.8734, 0.9813, 0.6726], ["O", 0.807, 0.7265, 0.612], ["O", 0.1864, 0.0247, 0.9575], ["Zr", 0.0973, 0.3986, 0.6249], ["O", 0.2848, 0.4621, 0.9501], ["La", 0.2221, 0.5914, 0.5492], ["O", 0.4818, 0.9241, 0.6244], ["Zr", 0.6319, 0.1745, 0.9047], ["O", 0.0612, 0.5326, 0.5002], ["La", 0.6883, 0.71, 0.7619], ["O", 0.9978, 0.0767, 0.7244], ["O", 0.1668, 0.2609, 0.6665], ["Zr", 0.7639, 0.9663, 0.8506], ["La", 0.4693, 0.446, 0.6175], ["O", 0.4723, 0.3236, 0.675], ["Zr", 0.0803, 0.7107, 0.7721], ["O", 0.6937, 0.2944, 0.6375], ["La", 0.5227, 0.7797, 0.8749], ["O", 0.1083, 0.6857, 0.8697], ["O", 0.038, 0.2283, 0.9519], ["La", 0.0656, 0.0922, 0.7954], ["O", 0.142, 0.3988, 0.8791], ["O", 0.0202, 0.7243, 0.7124], ["O", 0.2161, 0.8971, 0.686], ["O", 0.9024, 0.5298, 0.8897], ["La", 0.9797, 0.0166, 0.9311], ["O", 0.7979, 0.9553, 0.9686], ["O", 0.0708, 0.525, 0.7843], ["O", 0.8116, 0.1215, 0.8955], ["Zr", 0.3987, 0.5931, 0.7316], ["La", 0.2, 0.0537, 0.6414], ["O", 0.1186, 0.8703, 0.7994], ["La", 0.8184, 0.2301, 0.5908], ["O", 0.9397, 0.1778, 0.6492], ["O", 0.875, 0.3786, 0.9833], ["O", 0.2542, 0.6976, 0.7468], ["O", 0.9108, 0.6874, 0.8064], ["O", 0.6027, 0.6256, 0.4629], ["La", 0.4948, 0.4096, 0.8175], ["O", 0.4963, 0.2451, 0.5785], ["O", 0.5147, 0.4398, 0.5021], ["Zr", 0.0011, 0.2545, 0.7051], ["O", 0.3375, 0.059, 0.8839], ["La", 0.5534, 0.1193, 0.6446], ["O", 0.4321, 0.6222, 0.5612], ["O", 0.8739, 0.3881, 0.4781], ["O", 0.9886, 0.4259, 0.6785], ["O", 0.4974, 0.7536, 0.7238], ["Zr", 0.7149, 0.515, 0.8885], ["La", 0.1903, 0.7121, 0.6619], ["Zr", 0.6676, 0.1298, 0.763], ["O", 0.8082, 0.5467, 0.7367], ["O", 0.2313, 0.768, 0.5908], ["O", 0.9714, 0.7809, 0.9496], ["O", 0.5533, 0.7579, 0.9529], ["La", 0.756, 0.7499, 0.9656], ["O", 0.3069, 0.5197, 0.8402], ["La", 0.2204, 0.881, 0.8692], ["O", 0.5594, 0.5676, 0.8651], ["Zr", 0.8931, 0.4477, 0.7839], ["O", 0.2836, 0.0806, 0.7796], ["O", 0.9858, 0.9679, 0.5113], ["Zr", 0.4118, 0.0889, 0.827], ["Zr", 0.5065, 0.2486, 0.5174], ["O", 0.9926, 0.7445, 0.5508], ["O", 0.6781, 0.8324, 0.8221], ["O", 0.7589, 0.4532, 0.8257], ["La", 0.6035, 0.7598, 0.647], ["O", 0.5538, 0.2038, 0.8478], ["O", 0.6147, 0.9922, 0.8869], ["Zr", 0.9296, 0.7017, 0.8696], ["O", 0.7738, 0.7075, 0.5064], ["O", 0.9165, 0.8906, 0.8726], ["La", 0.901, 0.5644, 0.5549], ["O", 0.7503, 0.7064, 0.8949], ["O", 0.9943, 0.3198, 0.8192], ["La", 0.6668, 0.395, 0.7042], ["O", 0.6071, 0.7879, 0.5611], ["O", 0.3656, 0.8876, 0.9824], ["O", 0.086, 0.1061, 0.874], ["O", 0.6211, 0.5594, 0.6611], ["O", 0.7105, 0.5383, 0.9599], ["O", 0.639, 0.1252, 0.981], ["O", 0.3778, 0.0831, 0.6868], ["La", 0.4082, 0.8781, 0.5589], ["O", 0.2195, 0.7773, 0.5073], ["O", 0.3565, 0.5786, 0.6702], ["O", 0.3277, 0.4399, 0.7624]]}, "structure_after_r2scan": {"lattice_angstrom": [[11.229, 0.0, 0.0], [0.0, 11.229, 0.0], [0.0, 0.0, 30.872]], "sites_fractional": [["Ge", 0.0257, 0.024, 0.4586], ["Ge", 0.2418, 0.227, 0.4506], ["Ge", 0.9925, 0.4732, 0.4529], ["Ge", 0.2704, 0.787, 0.4531], ["Ge", 0.4897, 0.9903, 0.4513], ["Ge", 0.765, 0.2803, 0.4562], ["Ge", 0.5112, 0.4976, 0.4463], ["Ge", 0.7338, 0.7175, 0.4497], ["Ge", 0.3724, 0.116, 0.4039], ["Ge", 0.3606, 0.6207, 0.4109], ["Ge", 0.8734, 0.1255, 0.4143], ["Ge", 0.8812, 0.6139, 0.407], ["Si", 0.1294, 0.368, 0.4081], ["Si", 0.1281, 0.8878, 0.4085], ["Si", 0.634, 0.374, 0.4037], ["Si", 0.6349, 0.8787, 0.4104], ["Si", 0.2472, 0.9975, 0.3606], ["Si", 0.2446, 0.4969, 0.3638], ["Si", 0.7531, 0.0019, 0.3654], ["Si", 0.7522, 0.5003, 0.3611], ["Ge", 0.9987, 0.2473, 0.3648], ["Ge", 0.0037, 0.7539, 0.365], ["Ge", 0.5015, 0.2492, 0.3628], ["Ge", 0.5002, 0.7505, 0.3665], ["Ge", 0.1264, 0.1236, 0.3183], ["Ge", 0.3736, 0.3764, 0.3183], ["Ge", 0.1264, 0.6236, 0.3183], ["Ge", 0.3736, 0.8764, 0.3183], ["Ge", 0.6264, 0.1236, 0.3183], ["Ge", 0.8736, 0.3764, 0.3183], ["Ge", 0.6264, 0.6236, 0.3183], ["Ge", 0.8736, 0.8764, 0.3183], ["Ge", 0.0014, 0.9986, 0.2718], ["Ge", 0.2486, 0.2514, 0.2718], ["Ge", 0.0014, 0.4986, 0.2718], ["Ge", 0.2486, 0.7514, 0.2718], ["Ge", 0.5014, 0.9986, 0.2718], ["Ge", 0.7486, 0.2514, 0.2718], ["Ge", 0.5014, 0.4986, 0.2718], ["Ge", 0.7486, 0.7514, 0.2718], ["Ge", 0.3736, 0.1236, 0.2263], ["Ge", 0.3736, 0.6236, 0.2263], ["Ge", 0.8736, 0.1236, 0.2263], ["Ge", 0.8736, 0.6236, 0.2263], ["Si", 0.1264, 0.3764, 0.2263], ["Si", 0.1264, 0.8764, 0.2263], ["Si", 0.6264, 0.3764, 0.2263], ["Si", 0.6264, 0.8764, 0.2263], ["Si", 0.2486, 0.9986, 0.1819], ["Si", 0.2486, 0.4986, 0.1819], ["Si", 0.7486, 0.9986, 0.1819], ["Si", 0.7486, 0.4986, 0.1819], ["Ge", 0.0014, 0.2514, 0.1819], ["Ge", 0.0014, 0.7514, 0.1819], ["Ge", 0.5014, 0.2514, 0.1819], ["Ge", 0.5014, 0.7514, 0.1819], ["Ge", 0.1264, 0.1236, 0.1364], ["Ge", 0.3736, 0.3764, 0.1364], ["Ge", 0.1264, 0.6236, 0.1364], ["Ge", 0.3736, 0.8764, 0.1364], ["Ge", 0.6264, 0.1236, 0.1364], ["Ge", 0.8736, 0.3764, 0.1364], ["Ge", 0.6264, 0.6236, 0.1364], ["Ge", 0.8736, 0.8764, 0.1364], ["Ge", 0.0012, 0.9974, 0.0897], ["Ge", 0.2491, 0.2525, 0.0888], ["Ge", 0.0028, 0.4991, 0.091], ["Ge", 0.2522, 0.7466, 0.0904], ["Ge", 0.4925, 0.0067, 0.0915], ["Ge", 0.7465, 0.2532, 0.0912], ["Ge", 0.5009, 0.4993, 0.0878], ["Ge", 0.7486, 0.7522, 0.0893], ["Ge", 0.3639, 0.1204, 0.0414], ["Ge", 0.3719, 0.6219, 0.0409], ["Ge", 0.8734, 0.1284, 0.0468], ["Ge", 0.8747, 0.617, 0.0443], ["Si", 0.1311, 0.3847, 0.0445], ["Si", 0.1303, 0.872, 0.0463], ["Si", 0.6249, 0.3716, 0.0431], ["Si", 0.6188, 0.8865, 0.0485], ["Si", 0.2574, 0.974, 0.9985], ["Si", 0.2303, 0.5179, 0.9957], ["Si", 0.7261, 0.027, 0.0061], ["Si", 0.7687, 0.4682, 0.0005], ["Ge", 0.9865, 0.2749, 0.0039], ["Ge", 0.0296, 0.7285, 0.0003], ["Ge", 0.5136, 0.2278, 0.9977], ["Ge", 0.4754, 0.7829, 0.0019], ["La", 0.9306, 0.3133, 0.8882], ["O", 0.9701, 0.3715, 0.5793], ["O", 0.3122, 0.2653, 0.8316], ["O", 0.7072, 0.3369, 0.9062], ["O", 0.6911, 0.0894, 0.7033], ["Zr", 0.1763, 0.3923, 0.8099], ["O", 0.2512, 0.4365, 0.5957], ["Zr", 0.5895, 0.6288, 0.5323], ["O", 0.0115, 0.9374, 0.6095], ["O", 0.5058, 0.0652, 0.5011], ["Zr", 0.1003, 0.8832, 0.557], ["La", 0.352, 0.9137, 0.7394], ["O", 0.2351, 0.0055, 0.5695], ["O", 0.801, 0.0694, 0.8012], ["O", 0.4047, 0.8642, 0.4693], ["O", 0.5477, 0.5414, 0.7605], ["La", 0.8777, 0.6198, 0.6707], ["O", 0.131, 0.1348, 0.4745], ["O", 0.3839, 0.89, 0.8272], ["O", 0.6807, 0.52, 0.5654], ["O", 0.527, 0.0307, 0.7773], ["O", 0.133, 0.6184, 0.9799], ["O", 0.0554, 0.5797, 0.6159], ["O", 0.3239, 0.7209, 0.8994], ["O", 0.1275, 0.2728, 0.7562], ["O", 0.7541, 0.7982, 0.6968], ["O", 0.3376, 0.2754, 0.4911], ["La", 0.8067, 0.8704, 0.561], ["Zr", 0.2302, 0.5692, 0.8931], ["La", 0.2435, 0.2237, 0.9091], ["O", 0.7476, 0.026, 0.6098], ["O", 0.5644, 0.2798, 0.7598], ["O", 0.4744, 0.2396, 0.9427], ["La", 0.3271, 0.2554, 0.7238], ["O", 0.8502, 0.3102, 0.744], ["O", 0.6908, 0.2398, 0.5041], ["La", 0.8673, 0.982, 0.6735], ["O", 0.8027, 0.7228, 0.6104], ["O", 0.1838, 0.0205, 0.9577], ["Zr", 0.092, 0.3995, 0.6244], ["O", 0.2801, 0.4634, 0.9513], ["La", 0.2132, 0.5941, 0.5495], ["O", 0.4768, 0.9246, 0.6239], ["Zr", 0.6282, 0.1726, 0.9044], ["O", 0.0554, 0.5323, 0.4992], ["La", 0.6807, 0.7104, 0.7608], ["O", 0.9882, 0.0803, 0.725], ["O", 0.1648, 0.2668, 0.667], ["Zr", 0.7598, 0.9646, 0.8506], ["La", 0.4669, 0.4488, 0.6168], ["O", 0.4695, 0.324, 0.6736], ["Zr", 0.0775, 0.7102, 0.7713], ["O", 0.6936, 0.2956, 0.6373], ["La", 0.5197, 0.7784, 0.8747], ["O", 0.1034, 0.6825, 0.8694], ["O", 0.0356, 0.2265, 0.9529], ["La", 0.0589, 0.0904, 0.7948], ["O", 0.1403, 0.3976, 0.8792], ["O", 0.0156, 0.7263, 0.7122], ["O", 0.2065, 0.901, 0.6844], ["O", 0.8986, 0.5298, 0.8904], ["La", 0.9766, 0.0159, 0.9303], ["O", 0.7968, 0.9558, 0.9694], ["O", 0.0696, 0.5248, 0.7827], ["O", 0.8076, 0.1197, 0.8952], ["Zr", 0.3938, 0.5947, 0.7304], ["La", 0.1895, 0.0594, 0.6408], ["O", 0.1094, 0.8687, 0.7998], ["La", 0.8174, 0.2274, 0.5911], ["O", 0.9468, 0.1781, 0.6478], ["O", 0.8734, 0.3781, 0.9846], ["O", 0.2503, 0.6999, 0.7457], ["O", 0.9066, 0.6775, 0.8055], ["O", 0.5968, 0.6315, 0.4605], ["La", 0.4897, 0.4108, 0.8171], ["O", 0.4957, 0.2471, 0.5768], ["O", 0.515, 0.4397, 0.4994], ["Zr", 0.9979, 0.258, 0.7056], ["O", 0.3345, 0.0583, 0.8837], ["La", 0.5472, 0.1216, 0.6445], ["O", 0.4252, 0.626, 0.5578], ["O", 0.8704, 0.388, 0.4759], ["O", 0.9814, 0.4265, 0.6776], ["O", 0.4918, 0.7553, 0.7225], ["Zr", 0.7105, 0.5123, 0.8889], ["La", 0.1855, 0.7147, 0.6613], ["Zr", 0.6628, 0.1315, 0.7637], ["O", 0.802, 0.5474, 0.7365], ["O", 0.2249, 0.7722, 0.5898], ["O", 0.9708, 0.7828, 0.9512], ["O", 0.5499, 0.7557, 0.9534], ["La", 0.7545, 0.7503, 0.964], ["O", 0.3025, 0.5195, 0.8398], ["La", 0.2178, 0.88, 0.8683], ["O", 0.5552, 0.5654, 0.8661], ["Zr", 0.8894, 0.4533, 0.7845], ["O", 0.2774, 0.0771, 0.7801], ["O", 0.9809, 0.9681, 0.509], ["Zr", 0.407, 0.0883, 0.8262], ["Zr", 0.5045, 0.2496, 0.516], ["O", 0.9903, 0.7438, 0.5493], ["O", 0.6763, 0.8299, 0.8222], ["O", 0.755, 0.4512, 0.8267], ["La", 0.5991, 0.7608, 0.6467], ["O", 0.5507, 0.2027, 0.8479], ["O", 0.6112, 0.9891, 0.8875], ["Zr", 0.9254, 0.6989, 0.8683], ["O", 0.7703, 0.7077, 0.5049], ["O", 0.9119, 0.8873, 0.873], ["La", 0.8938, 0.5661, 0.5556], ["O", 0.746, 0.7045, 0.8949], ["O", 0.9911, 0.3242, 0.819], ["La", 0.6641, 0.3938, 0.7044], ["O", 0.6029, 0.7926, 0.559], ["O", 0.3644, 0.8857, 0.9841], ["O", 0.0803, 0.109, 0.8744], ["O", 0.6147, 0.5603, 0.6616], ["O", 0.709, 0.5374, 0.9606], ["O", 0.6375, 0.1242, 0.9827], ["O", 0.371, 0.0848, 0.6861], ["La", 0.4021, 0.8786, 0.5593], ["O", 0.2149, 0.7805, 0.5056], ["O", 0.3527, 0.5834, 0.6685], ["O", 0.3212, 0.4427, 0.7616]]}, "definitions": "The barrier for holes is the channel's valence edge less the insulator's, and that for electrons is the insulator's conduction edge less the channel's. By our own rule, the glass's valence edge passes over one filled level for every 20 anions, which in oxides usually puts it 0.2 to 0.7 eV under the highest, and with nitrogen can put it further. Its conduction edge passes over up to as many empty levels that are spread over fewer than ten atoms.", "run_times": ["r²SCAN and HSE06 on the channel's crystal in our DFT code (8 atoms): 227 s on 16 vCPUs (AMD EPYC).", "melt, quench and vibrations of the glass with PET-MAD, 6 runs (100 atoms): 2,197 to 2,716 s each on 4 vCPUs (AMD EPYC).", "r²SCAN relaxation of the glass in our DFT code, 6 runs (100 atoms): 167 to 1,066 s each on 16 vCPUs (AMD EPYC, Intel Xeon).", "levels of the glass in our DFT code, once with HSE06 and twice with dielectric-dependent PBE0, 6 runs (100 atoms): 274 to 711 s each on 16 vCPUs (AMD EPYC, Intel Xeon).", "melt and quench of the insulator on the channel with PET-MAD, 10 runs (212 atoms): 461 to 1,265 s each on 16 vCPUs (AMD EPYC, Intel Xeon).", "r²SCAN relaxation of the stack in our DFT code, 10 runs (212 atoms): 205 to 737 s each on 16 vCPUs (AMD EPYC, Intel Xeon)."]}